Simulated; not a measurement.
{"formula": "GaAlCr2O6", "space_group": "R3", "property": "refractive index and optical absorption", "method": {"name": "r²SCAN+U by independent particles, moved to HSE06's gap, without excitons, local fields, phonons or spin–orbit coupling", "program": "dft", "known_error": "We have no test on magnets, and in our tests on 54 other crystals with direct gaps over 1.2 eV, it missed the refractive index measured below the gap by 3% on average."}, "notes": ["In a magnet one shift for all transitions is crude, and those within an ion's own shell, which colour many such crystals, are missing.", "The onsets share the error of HSE06's gap. In our tests on 44 magnetic insulators of 3d metals, HSE06 missed the measured gap, mostly an edge of absorption, by 0.7 eV on average, and was usually too wide.", "Coordinates of k are in the reciprocal axes of the conventional cell.", "The remaining notes are on the crystal's structure and ground state.", "In our tests on oxides, the gap in r²SCAN with a U missed measured ones by 0.5 eV on average, and was about as often too wide as too narrow.", "r²SCAN+U can choose the wrong magnetic order, or give one to a crystal that really has none."], "structure": {"cell": {"a": 4.944, "c": 13.372}, "sites": [["Ga", "3a", 0, 0, 0], ["Al", "3a", 0, 0, 0.4953], ["Cr", "3a", 0, 0, 0.2932], ["Cr", "3a", 0, 0, 0.796], ["O", "9b", 0.0318, 0.3501, 0.5588], ["O", "9b", 0.0386, 0.6726, 0.0618]], "relaxed_in": "r²SCAN+U (U = 1 eV on Cr)", "starting_structure": "a calculated one from the Alexandria database"}, "values": {"refractive_index_at_long_wavelengths": 2.03, "electronic_permittivity": 4.1, "refractive_index_at_589_nm": 2.07, "birefringence_at_long_wavelengths": 0.001, "birefringence_at_589_nm": 0.003, "abbe_number": 35, "onset_of_direct_absorption_at_1_per_μm_eV": 4.73, "onset_above_band_gap_eV": 0.12, "onset_of_direct_absorption_at_10_per_μm_eV": 5.03, "direct_absorption_at_589_nm_per_μm": 0, "efficiency_of_an_ideal_solar_cell_0.5_μm_thick_by_direct_absorption_percent": 0.0}, "ground_state": {"method": "r²SCAN+U", "program": "dft", "energy_above_hull_meV_per_atom": 20, "magnetic_order": "ferromagnetic"}, "notes_on_the_results": {"notes": ["Every transition is moved up by 1.50 eV, which makes the least direct gap 4.60 eV, as in HSE06. That is also its band gap.", "The transition across r²SCAN+U's least direct gap, at the zone-boundary point k = (0, 0.5, 1), is weak: its Kane energy 2|p|²/m is 0.06 eV, as a mean over polarisations (0.09 across c and 0.00 along c). The first transition at that point whose mean Kane energy is 1 eV or more lies 2.87 eV higher.", "Some polarisation reaches 1 per μm at 4.69 eV, and at 4.79 eV all of them do, a spread of 0.11 eV. By axis, it is first reached at 4.69 eV across c and 4.79 eV along c.", "Up to 12 eV, the mean ε₂, smoothed, has peaks of 2.7 at 5.5 eV and 6.2 at 7.8 eV."]}, "run_times": {"this_property": ["HSE06 single point with band energies (10 atoms, 4×4×4 k-mesh, bands at 3 k-points, spin-polarised): 37 s on 16 vCPUs (AMD EPYC).", "r²SCAN+U single point with independent-particle optics, 2 runs (10 atoms, 8×8×8 k-mesh, spin-polarised): 26 s (1 k-point for the optics, 25 empty bands) and 4.4 min (35 empty bands) on 16 vCPUs (AMD EPYC).", "Together these used 87 vCPU-minutes."]}}